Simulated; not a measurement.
{"formula": "RbEuO2", "space_group": "R-3m", "property": "phonon spectrum", "method": {"name": "harmonic phonons by finite displacements in r²SCAN", "program": "The DFT code for the forces and phonopy 4.13 for the interpolation, with our own scripts for the force constants and sums", "known_error": "In our tests of r²SCAN on magnetic insulators, mostly with a U, the highest optical frequency at Γ, without any longitudinal shift, was typically 1% from the measured one and at worst 35% (17 crystals), and the entropy, which lacks the spins' part, up to 22% too low (4)."}, "notes": ["The force constants are from frozen waves at 4 distinct wavevectors, on a superlattice that is at least 7 Å across.", "On a superlattice under 10 Å across the displacements may be off by 5% or more, since it has few of the long waves on which they rest.", "The sums over the modes are given whether or not the crystal survives to each temperature, and leave out anharmonicity, thermal expansion and the spins' part.", "An instability between the calculated wavevectors could be missed, as could a weak one to a uniform strain.", "The Debye temperature is that of a Debye spectrum with the same mean frequency, and can lie far from the usual one, which rests on the sound waves.", "The dispersion's lines are in the reciprocal axes of the conventional cell, and run from Γ up to the wave that doubles the primitive cell. A point with * is interpolated, which is least sure for the lowest branches, and can make a real mode imaginary. On a superlattice under 10 Å across, a low mode with * can be off by half or more, as one was in our test of HfVGe. Without the LO–TO splitting, its longitudinal modes may be too low at ζ = 0, and any interpolated point is less sure.", "Wavevectors q are in the reciprocal axes of the conventional cell.", "The remaining notes are on the crystal's structure and ground state.", "r²SCAN puts Eu's filled 4f levels too high, which narrows the gap of a compound of divalent Eu or closes it, and its volume can be 5% too small. It also binds trivalent Eu too weakly, by about 0.6 eV for each Eu atom beyond its usual error, in our test against measurement.", "Beside the open 4f shell of trivalent Ce, Eu or Yb, the gap in r²SCAN usually opens at the 4f levels, and was 4 to 8 times too narrow in our tests on five oxides.", "r²SCAN can choose the wrong magnetic order, or give one to a crystal that really has none."], "caution": "Some of these results are doubtful; see the notes after them.", "values": {"has_imaginary_modes": false, "highest_frequency_cm-1": 442, "optical_frequencies_at_gamma_cm-1": [68, 68, 139, 245, 245, 271, 271, 309, 441], "frequencies_at_zone_boundary_cm-1": {"q = (0, 0, 3/2)": [43, 43, 55, 55, 93, 124, 249, 249, 266, 266, 373, 437], "q = (0, 1/2, 1)": [71, 81, 97, 115, 132, 195, 272, 275, 277, 295, 329, 442], "q = (1/2, 0, 1/2)": [72, 98, 110, 115, 118, 193, 271, 276, 282, 307, 336, 427]}, "dispersion_cm-1": {"(ζ, 0, 0)": {"ζ = 0": [0, 0, 0, 68, 68, 139, 245, 245, 271, 271, 309, 441], "ζ = 3/8*": [69, 75, 109, 110, 122, 183, 258, 283, 284, 305, 341, 412], "ζ = 3/4*": [64, 68, 86, 99, 119, 149, 247, 283, 284, 333, 340, 394], "ζ = 9/8*": [42, 58, 70, 80, 91, 130, 244, 261, 276, 289, 350, 425], "ζ = 3/2": [71, 81, 97, 115, 132, 195, 272, 275, 277, 295, 329, 442]}, "(ζ, ζ, 0)": {"ζ = 0": [0, 0, 0, 68, 68, 139, 245, 245, 271, 271, 309, 441], "ζ = 1/6*": [52, 70, 96, 104, 127, 157, 263, 265, 282, 332, 346, 377], "ζ = 1/4*": [74, 90, 108, 113, 144, 182, 267, 282, 284, 324, 351, 393], "ζ = 1/3*": [88, 92, 102, 117, 173, 175, 267, 273, 286, 349, 356, 381], "ζ = 1/2": [71, 81, 97, 115, 132, 195, 272, 275, 277, 295, 329, 442]}, "(0, 0, ζ)": {"ζ = 0": [0, 0, 0, 68, 68, 139, 245, 245, 271, 271, 309, 441], "ζ = 3/8*": [14, 14, 31, 67, 67, 139, 245, 245, 270, 270, 316, 442], "ζ = 3/4*": [26, 26, 59, 64, 64, 137, 247, 247, 269, 269, 337, 442], "ζ = 9/8*": [37, 37, 59, 59, 82, 130, 248, 248, 267, 267, 361, 440], "ζ = 3/2": [43, 43, 55, 55, 93, 124, 249, 249, 266, 266, 373, 437]}}, "density_of_states": {"bin_width_cm-1": 25, "percent_of_modes": [0, 2, 9, 14, 12, 6, 2, 5, 0, 2, 12, 13, 6, 7, 3, 4, 3, 1]}, "mean_frequency_cm-1": 210, "mean_frequency_by_element_cm-1": {"Rb": 92, "Eu": 135, "O": 307}, "debye_temperature_of_the_mean_frequency_K": 403, "widest_gap_cm-1": 49, "branch_groups": [{"branches": 6, "range_cm-1": [0, 195], "kinetic_energy_percent": {"Rb": 50, "Eu": 46}}, {"branches": 6, "range_cm-1": [244, 442], "kinetic_energy_percent": {"O": 96}}], "zero_point_energy_meV_per_atom": 39.1, "vibrational_free_energy_meV_per_atom": {"50 K": 39, "100 K": 35, "200 K": 18, "298 K": -8, "600 K": -132, "1000 K": -354}, "vibrational_entropy_J_per_K_mol_atoms": {"50 K": 3.4, "100 K": 10.1, "200 K": 21.8, "298 K": 30.3, "600 K": 46.8, "1000 K": 59.3}, "isochoric_heat_capacity_J_per_K_mol_atoms": {"50 K": 6.5, "100 K": 13.2, "200 K": 20.1, "298 K": 22.5, "600 K": 24.3, "1000 K": 24.7}, "isochoric_specific_heat_at_298_K_J_per_g_K": 0.334, "mean_on_site_force_constant_N_per_m": {"Rb": 46, "Eu": 195, "O": 93}, "rms_displacement_along_one_axis_at_298_K_Å": {"Rb": 0.115, "Eu": 0.073, "O": 0.091}, "rms_displacement_along_one_axis_at_0_K_Å": {"Rb": 0.048, "Eu": 0.032, "O": 0.061}, "rms_displacement_by_axis_at_298_K_Å": {"Rb": {"c": 0.106, "perpendicular to c": 0.119}, "Eu": {"c": 0.087, "perpendicular to c": 0.066}, "O": {"c": 0.095, "perpendicular to c": 0.089}}}, "structure": {"cell": {"a": 3.581, "c": 19.412}, "sites": [["Rb", "3a", 0, 0, 0], ["Eu", "3b", 0, 0, 0.5], ["O", "6c", 0, 0, 0.2258]], "relaxed_in": "r²SCAN", "starting_structure": "a measured one from the Crystallography Open Database"}, "ground_state": {"method": "r²SCAN", "program": "dft", "energy_above_hull_meV_per_atom": 0, "magnetic_order": "ferromagnetic", "kind_of_order_is_decided_in_this_method": false}, "notes_on_the_results": {"notes": ["With so small a gap the electrons are smeared by 0.15 eV, as a metal's are, which can put some of them across it.", "The band gap in r²SCAN is too small for Born charges, so the LO–TO splitting is left out near Γ, and the top of each band of modes may be too low. So may the highest frequency, and any gap between the bands may be too wide or not be real.", "The zone's boundary is listed only where a wave doubles the cell. The softest mode there has 86% of its kinetic energy on Eu and 14% on O, and moves the atoms mostly perpendicular to c. Eu moves furthest.", "The forces are those of its calculated ferromagnetic order at 0 K.", "The remaining notes are on the crystal's structure and ground state.", "Its Eu has a moment of about 6 μB, which marks it as trivalent, or nearly so. The real trivalent ion has no moment in its ground state, since its orbital moment, which is left out here, cancels its spin. r²SCAN also puts its one empty majority-spin 4f level at or just above the Fermi level, which closes any real gap or makes it far too narrow.", "The magnetic order is undecided, since the lowest states are too close to rank with confidence."]}, "run_times": {"this_property": ["r²SCAN single point (4 atoms, 2,048 k-points, spin-polarised): 31 s on 4 vCPUs (AMD EPYC).", "r²SCAN single point, 18 runs (spin-polarised): from 34 s (4 atoms, 2,048 k-points) to 88 s (8 atoms, 1,024 k-points) on 16 vCPUs, summing to 18 min.", "phonopy, phonon spectrum and thermal properties from given force constants (4 atoms): 2 s on 4 vCPUs (AMD EPYC).", "phonopy, phonon density of states from given force constants (4 atoms): 2 s on 4 vCPUs (AMD EPYC).", "phonopy, phonon dispersion from given force constants (4 atoms): 2 s on 4 vCPUs (AMD EPYC).", "Together these used 4.8 vCPU-hours."]}}